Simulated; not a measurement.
{"formula": "B6O", "space_group": "R-3m", "property": "formation and cohesive energy", "units": {"formation energy": "eV per atom", "cohesive energy": "eV per atom"}, "notes": ["The measured volume is a single paper's, mostly at room temperature, and other papers' can differ from it by 1 or 2%.", "These energies are for 0 K, without zero-point motion, and without spin–orbit coupling unless their method names it.", "The starting structure is a measured one from the Crystallography Open Database, with 14 atoms in the primitive cell.", "A method without structure_from relaxed the crystal itself. Its time sums all of its runs on this crystal, with any search of magnetic orders. A method with structure_from starts from that ground state, whose runs its time leaves out, and so does one with relaxed_again_from, which then relaxes the crystal by its own method. Runs on elements and free atoms, which many crystals share, are mostly left out too. Machines differ, so like runs' times can differ severalfold. K-points are counted before symmetry."], "calculated": {"the local density approximation": [{"method": "LDA", "program": "our DFT code", "notes": ["Its PAW files were made for PBE, and in tests two programs' LDA formation energies typically differed by 0.01 eV per atom, and by 0.02 in oxides."], "values": {"formation energy": -0.799}, "volume_above_measured_percent": -3.3, "vCPU_hours": 0.039, "longest_run": "Our DFT code, LDA single point (14 atoms, 98 k-points, spin-polarised): 9 s on 4 vCPUs (AMD EPYC)"}], "GGAs": [{"method": "BLYP", "program": "our DFT code", "values": {"formation energy": -0.741}, "volume_above_measured_percent": 2.0, "vCPU_hours": 0.041, "longest_run": "Our DFT code, BLYP single point (14 atoms, 108 k-points, spin-polarised): 9 s on 4 vCPUs (AMD EPYC)"}, {"method": "PBE", "program": "our DFT code", "values": {"formation energy": -0.701}, "volume_above_measured_percent": 0.5, "vCPU_hours": 0.047, "longest_run": "Our DFT code, PBE relaxation (14 atoms, 108 k-points, 6 steps): 10 s on 4 vCPUs (AMD EPYC)"}, {"method": "PBEsol", "program": "our DFT code", "values": {"formation energy": -0.724}, "volume_above_measured_percent": -0.9, "vCPU_hours": 0.044, "longest_run": "Our DFT code, PBEsol single point (14 atoms, 108 k-points, spin-polarised): 10 s on 4 vCPUs (AMD EPYC)"}, {"method": "revPBE", "program": "our DFT code", "values": {"formation energy": -0.661}, "volume_above_measured_percent": 2.0, "vCPU_hours": 0.047, "longest_run": "Our DFT code, revPBE relaxation (14 atoms, 108 k-points, 7 steps): 11 s on 4 vCPUs (AMD EPYC)"}, {"method": "RPBE", "program": "our DFT code", "values": {"formation energy": -0.657}, "volume_above_measured_percent": 2.4, "vCPU_hours": 0.044, "longest_run": "Our DFT code, RPBE relaxation (14 atoms, 108 k-points, 7 steps): 10 s on 4 vCPUs (AMD EPYC)"}], "GGAs with dispersion forces": [{"method": "BEEF-vdW", "program": "VASP 6.6.1", "values": {"formation energy": -0.689}, "volume_above_measured_percent": 0.7}, {"method": "optB86b-vdW", "program": "VASP 6.6.1", "values": {"formation energy": -0.736}, "volume_above_measured_percent": 0.3}, {"method": "optB88-vdW", "program": "VASP 6.6.1", "values": {"formation energy": -0.76}, "volume_above_measured_percent": 0.3}, {"method": "PBE+D3", "program": "our DFT code", "values": {"formation energy": -0.706}, "volume_above_measured_percent": -1.3, "vCPU_hours": 0.049, "longest_run": "Our DFT code, PBE+D3 relaxation (14 atoms, 108 k-points, 6 steps): 11 s on 4 vCPUs (AMD EPYC)"}, {"method": "rev-vdW-DF2", "program": "VASP 6.6.1", "values": {"formation energy": -0.734}, "volume_above_measured_percent": -0.1}, {"method": "revPBE+D3", "program": "our DFT code", "values": {"formation energy": -0.671}, "volume_above_measured_percent": -1.7, "vCPU_hours": 0.048, "longest_run": "Our DFT code, revPBE+D3 single point (14 atoms, 108 k-points, spin-polarised): 10 s on 4 vCPUs (AMD EPYC)"}, {"method": "rVV10", "program": "VASP 6.6.1", "values": {"formation energy": -0.743}, "volume_above_measured_percent": 0.6}, {"method": "vdW-DF-cx", "program": "VASP 6.6.1", "values": {"formation energy": -0.721}, "volume_above_measured_percent": 0.4}, {"method": "vdW-DF2", "program": "VASP 6.6.1", "values": {"formation energy": -0.765}, "volume_above_measured_percent": 2.1}, {"method": "vdW-DF3-opt2", "program": "VASP 6.6.1", "values": {"formation energy": -0.742}, "volume_above_measured_percent": -0.4}], "meta-GGAs": [{"method": "LAK", "program": "VASP 6.6.1", "values": {"formation energy": -0.748}, "volume_above_measured_percent": 0.7}, {"method": "MS2", "program": "VASP 6.6.1", "values": {"formation energy": -0.732}, "volume_above_measured_percent": -1.1}, {"method": "revTPSS", "program": "VASP 6.6.1", "notes": ["In our tests this functional took one or more elements, which it isn't run on, to energies that seem too low by over 0.1 eV per atom. A compound could do the same."], "values": {"formation energy": -0.691}, "volume_above_measured_percent": -0.5}, {"method": "r²SCAN", "program": "our DFT code", "values": {"formation energy": -0.753, "cohesive energy": 6.47}, "volume_above_measured_percent": -0.5, "vCPU_hours": 0.039, "longest_run": "Our DFT code, r²SCAN single point with band energies (14 atoms, 108 k-points, bands at 66 k-points): 9 s on 4 vCPUs (Intel Xeon)"}, {"method": "r²SCAN", "program": "VASP 6.6.1", "values": {"formation energy": -0.747, "cohesive energy": 6.43}, "volume_above_measured_percent": -0.5}, {"method": "r²SCAN+D3", "program": "our DFT code", "values": {"formation energy": -0.756}, "volume_above_measured_percent": -1.3, "vCPU_hours": 0.054, "longest_run": "Our DFT code, r²SCAN+D3 relaxation (14 atoms, 108 k-points, 6 steps): 12 s on 4 vCPUs (AMD EPYC)"}, {"method": "r²SCAN+D4", "program": "our DFT code", "values": {"formation energy": -0.758}, "volume_above_measured_percent": -1.2, "vCPU_hours": 0.057, "longest_run": "Our DFT code, r²SCAN+D4 relaxation (14 atoms, 108 k-points, 6 steps): 14 s on 4 vCPUs (AMD EPYC)"}, {"method": "r²SCAN+rVV10", "program": "our DFT code", "values": {"formation energy": -0.763, "cohesive energy": 6.57}, "volume_above_measured_percent": -0.8, "vCPU_hours": 0.057, "longest_run": "Our DFT code, r²SCAN+rVV10 relaxation (14 atoms, 108 k-points, 6 steps): 14 s on 4 vCPUs (AMD EPYC)"}, {"method": "SCAN", "program": "VASP 6.6.1", "values": {"formation energy": -0.76}, "volume_above_measured_percent": -1.1}], "hybrid functionals": [{"method": "B3LYP", "program": "our DFT code", "values": {"formation energy": -0.78}, "volume_above_measured_percent": -0.1, "vCPU_hours": 0.14, "longest_run": "Our DFT code, B3LYP relaxation (14 atoms, 4×4×4 k-mesh, 5 steps): 11 s on 16 vCPUs (AMD EPYC)"}, {"method": "HSE06", "program": "our DFT code", "values": {"formation energy": -0.737}, "volume_above_measured_percent": -1.1, "vCPU_hours": 0.15, "longest_run": "Our DFT code, HSE06 single point with band energies (14 atoms, 108 k-points, bands at 2 k-points): 11 s on 16 vCPUs (Intel Xeon)"}, {"method": "HSE06+D3", "program": "our DFT code", "values": {"formation energy": -0.74}, "volume_above_measured_percent": -2.8, "vCPU_hours": 0.17, "longest_run": "Our DFT code, r²SCAN+rVV10 relaxation (14 atoms, 108 k-points, 6 steps): 14 s on 4 vCPUs (AMD EPYC)"}, {"method": "HSEsol", "program": "our DFT code", "values": {"formation energy": -0.76}, "volume_above_measured_percent": -2.1, "vCPU_hours": 0.19, "longest_run": "Our DFT code, HSEsol relaxation (14 atoms, 4×4×4 k-mesh, 4 steps): 16 s on 16 vCPUs (AMD EPYC)"}, {"method": "PBE0", "program": "our DFT code", "values": {"formation energy": -0.738}, "volume_above_measured_percent": -1.2, "vCPU_hours": 0.19, "longest_run": "Our DFT code, PBE0 relaxation (14 atoms, 4×4×4 k-mesh, 6 steps): 18 s on 16 vCPUs (AMD EPYC)"}, {"method": "r²SCAN0", "program": "our DFT code", "values": {"formation energy": -0.771}, "volume_above_measured_percent": -1.7, "vCPU_hours": 0.14, "longest_run": "Our DFT code, r²SCAN0 relaxation (14 atoms, 4×4×4 k-mesh, 6 steps): 10 s on 16 vCPUs (AMD EPYC)"}, {"method": "r²SCANh", "program": "our DFT code", "values": {"formation energy": -0.761}, "volume_above_measured_percent": -1.0, "vCPU_hours": 0.17, "longest_run": "Our DFT code, r²SCANh relaxation (14 atoms, 4×4×4 k-mesh, 5 steps): 17 s on 16 vCPUs (Intel Xeon)"}]}, "without_a_value": [{"methods": ["AM05 in VASP"], "why": "It ran, and gave no value of this that we count. Its report says: Elemental O couldn't be calculated in AM05, so there is no formation energy."}, {"methods": ["OFR2 in VASP"], "why": "Our set-up doesn't run it."}]}